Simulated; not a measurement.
{"formula": "V2CoSi", "space_group": "Ama2", "property": "magnetic ordering temperature, exchange couplings and magnons", "method": {"name": "r²SCAN linear response, with a classical Monte Carlo", "program": "The DFT code and UppASD 6.0.2"}, "notes": ["The spins are turned slightly, with all the electrons free to relax, and the energy is mapped on E = −Σ J e·e over pairs of unit vectors, so a positive J favours parallel spins.", "The response is on a k-mesh of 972 points, with 92 empty bands and a smearing of 0.1 eV.", "The model leaves out anisotropy, which can hold a collinear order against a small gain.", "The Curie–Weiss temperature is much rougher than an ordering temperature, and can have the wrong sign where couplings compete.", "A coupling's neighbours are the number of such pairs that an atom of its first site has, on average.", "An element's sites are numbered as they come in the structure.", "The remaining notes are on the crystal's structure and ground state.", "r²SCAN puts the magnetic metals Cr, Fe and Co too low in energy beside many of their compounds, so one that has been made can seem unstable, most of all where that element is among its competing phases.", "r²SCAN can give a metal moments that are too large, or that the real one lacks, and can choose the wrong order."], "caution": "Some of these results are doubtful; see the notes after them.", "values": {"curie_temperature_K": null, "mean_field_temperature_K": null, "curie_weiss_temperature_K": 117, "model_keeps_the_order": false, "magnon_bandwidth_meV": null, "mean_spins_with_what_they_induce_μB": {"Co": 0.91}, "chief_couplings": [{"pair": "Co–Co", "distance_Å": 2.81, "neighbours": 2, "J_meV": 4.65}, {"pair": "Co–Co", "distance_Å": 4.26, "neighbours": 4, "J_meV": 2.53}, {"pair": "Co–Co", "distance_Å": 4.48, "neighbours": 2, "J_meV": 3.13}, {"pair": "Co–Co", "distance_Å": 4.62, "neighbours": 2, "J_meV": -5.58}, {"pair": "Co–Co", "distance_Å": 4.62, "neighbours": 2, "J_meV": 2.35}, {"pair": "Co–Co", "distance_Å": 6.43, "neighbours": 4, "J_meV": 2.0}, {"pair": "Co–Co", "distance_Å": 6.43, "neighbours": 4, "J_meV": -0.78}, {"pair": "Co–Co", "distance_Å": 6.93, "neighbours": 2, "J_meV": 1.2}]}, "structure": {"cell": {"a": 4.478, "b": 6.508, "c": 6.551}, "sites": [["V", "4a", 0, 0, 0], ["V", "4b", 0.25, 0.1139, 0.3712], ["Co", "4b", 0.25, 0.3689, 0.1208], ["Si", "4b", 0.25, 0.2403, 0.7421]], "relaxed_in": "r²SCAN", "starting_structure": "a guess, made by putting other elements into another crystal's structure, and relaxing or resizing it with learned potentials"}, "ground_state": {"method": "r²SCAN", "program": "dft", "energy_above_hull_meV_per_atom": 85, "magnetic_order": "ferromagnetic"}, "notes_on_the_results": {"notes": ["In this calculation it is a metal. The moment on V2 (0.12 μB) counts as induced, and not as a spin.", "All of one atom's couplings add up to: Co +30.2 meV. The model fades them out between 7 and 14 Å, and each sum is of the faded ones, though the chief couplings are given whole.", "Cooled in UppASD, the model ends in a spiral or canted state, 3.1 meV per spin below this order. That gain is 17.0% of the cooled state's energy. In that state the Co–Co pairs at 4.62 Å that are parallel in this order have a mean cosine of +0.01, and the Co–Co pairs at 6.43 Å that are parallel in this order have a mean cosine of +0.01.", "In a classical Monte Carlo (UppASD) the cooled state orders at 102 K, against 142 K in mean field. Since that state isn't the collinear order that was calculated, neither of its temperatures is given as a value. Couplings from small turns may not hold so far from the calculated order, so they suggest only that turning some spins would lower it. Moments this small change their size as they turn, which the model leaves out, so the temperatures may be wrong by a factor of two or more."]}, "run_times": {"this_property": ["r²SCAN single point (8 atoms, 144 k-points, spin-polarised, light settings): 9 s on 4 vCPUs (AMD EPYC).", "r²SCAN single point with exchange couplings (8 atoms, 972 k-points, spin-polarised): 21 min on 16 vCPUs (AMD EPYC).", "UppASD, classical Heisenberg Monte Carlo temperature scan with the model's ground state (2 spins and 244 couplings per cell, supercells of some thousands of spins): 75 s on 16 vCPUs (AMD EPYC).", "Together these used 6.1 vCPU-hours."]}}